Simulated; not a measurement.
{"step": "cyclo[C(CH(CH3)2)CHCHC(CH3)(O)CHCH]* → cymene* + O*", "abbreviations": {"cymene": "p-cymene, C10H14"}, "face": "Ru(10-15)", "about": "Part of a network of reactions for the thermal atomic layer deposition of Ru on itself. The slab was cut from the crystal at rev-vdW-DF2's lattice (a = 2.711, c = 4.276 Å), and is 7.2 Å thick, with its lowest 50% of atoms held. It has narrow (0001) terraces, between steps of both close-packed sorts. In rev-vdW-DF2's tests of this slab with Cl, CO and an adatom, a finer k-mesh than the energies' moved an energy of adsorption by up to 0.01 eV (0.6%), a wider cell (where the site was the same) by 0.01 eV (0.6%), and more held layers by 0.13 eV (7.0%), where the percentages are of those energies' mean size.", "method": "Plane-wave PAW DFT in our DFT code. rev-vdW-DF2 made the structures and vibrations, from starts that learned potentials proposed, and r²SCAN+rVV10, optB88-vdW and RPBE are single points on those structures. optB88-vdW is close kin to rev-vdW-DF2, so their agreement shows little, and RPBE has no dispersion, so it binds large fragments too weakly. A star marks what is adsorbed. Each fragment is alone in its cell on a clean face, where a film that grows is crowded and rough. Energies are electronic, with no zero-point energy unless they say so. The slab is Ru100, with its lowest 50 atoms held, in a cell of 1.69 nm² by 25 Å, with a dipole correction. Its k-mesh is 2×2 shifted for structures and 2×2 shifted for energies, which are extrapolated from a Gaussian smearing of 0.2 eV. Each energy had a search for lower electronic states. rev-vdW-DF2's also tested for a magnet, and the other methods have spin only where it found one. Wavenumbers are with the slab held still, so by the reduced mass the stretch of a bond to one of its atoms is too low, by up to about half where that atom is much the lighter. Reactants and products are each at their lowest found, and apart, from runs that aren't among those timed here. Atoms count as bonded within 1.22 times the sum of their covalent radii plus 0.1 Å, and hollows of different stacking aren't told apart.", "search": "The learned potential PET-MAD began 18 scans and 40 guesses with the bonds half made, and refined the lowest, which it also tried at 24 other places. Another learned potential climbed from 32 copies of the lowest tops. DFT tried 3 of the lowest paths, and a lower one may exist. Moves between sites and conformers are taken to be faster than the step. One calculator jumped between all these structures, which is the likely cause of any warning on its trajectory's energy.", "known_errors": ["Against 15 barriers of small molecules on Ru, Rh, Ir and NiAl, derived from measurements (three are those of functionals that match molecular beams, one of them RPBE), the mean absolute error was 0.41 eV (46% of the mean size) in rev-vdW-DF2, 0.50 (55%) in r²SCAN+rVV10, 0.35 (39%) in optB88-vdW and 0.16 (18%) in RPBE. On average rev-vdW-DF2 put the 7 from the gas 0.56 eV (77%) too low, the 5 splittings on the surface 0.29 eV (31%) too low and the 3 recombinations 0.28 eV (22%) too high. In rev-vdW-DF2, 29 differences between them of over 0.2 eV (0.87 on average) were 58% off, and 86% had the right sign. So rev-vdW-DF2 missed our pass mark (0.2 eV and 25%, with differences under 50% off and 85% right in sign). RPBE met it. Trends between faces are barely tested. No measured case had a halogen, a precursor or a large ligand, or was on Mo or a silicide.", "A random 162 steps were searched again on PET-MAD alone, about three times as hard and from another seed. In rev-vdW-DF2 its top was over 0.1 eV lower (about 14% of a typical barrier) in 24, and that much higher in 11. Only 10 of the lower ones were converged saddles that lead to the products, and those were at most 0.5 eV lower.", "As a test of the program alone, VASP made r²SCAN+rVV10 single points on the same structures for 1099 steps of smaller fragments without spin. Its barriers differed from our DFT code's by a mean 0.004 eV (0.6% of their mean size), and by at most 0.03."], "outcome": "The top is a saddle that was converged on DFT's forces, with a negative curvature along its mode. DFT relaxations from its two sides gave the structures before and after it. Those could stop at 0.05 eV/Å, so either may be a shelf and no true minimum.", "top_above_the_reactants_eV": {"rev-vdW-DF2": 0.2, "r²SCAN+rVV10": 0.21, "optB88-vdW": 0.12, "RPBE": 0.2, "range": "0.09 eV, 49% of their mean size (0.09 eV without RPBE)"}, "reaction_energy_eV": {"rev-vdW-DF2": -1.36, "r²SCAN+rVV10": -1.47, "optB88-vdW": -1.38, "RPBE": -1.59, "range": "0.23 eV, 16% of their mean size (0.11 eV without RPBE)", "signs": "agree"}, "rates": {"about": "By transition-state theory, at kT/h over the highest in free energy of the top and the two sides, with no tunnelling, diffusion or count of equivalent paths. Where two fragments meet, a constant is per site, and is to be multiplied by both coverages. The adsorbate's atoms vibrate harmonically on a rigid slab, with imaginary modes and those under 50 cm⁻¹ raised to that, which understates the entropy of what is loosely bound.", "°C": [200, 300, 400], "forward": {"rev-vdW-DF2_zero_point_change_to_the_top_eV": 0.0, "rev-vdW-DF2_prefactor_over_the_top_at_300_°C_per_s": "4.1e+12", "log10_rate_constant_per_s": {"rev-vdW-DF2": [10.4, 10.8, 11.1], "r²SCAN+rVV10": [10.3, 10.7, 11.0], "optB88-vdW": [11.3, 11.6, 11.8], "RPBE": [10.4, 10.8, 11.1], "range": [1.0, 0.9, 0.8], "range_without_RPBE": [1.0, 0.9, 0.8]}}, "backward": {"rev-vdW-DF2_zero_point_change_to_the_top_eV": 0.02, "rev-vdW-DF2_prefactor_over_the_top_at_300_°C_per_s": "2.8e+12", "log10_rate_constant_per_s": {"rev-vdW-DF2": [-4.4, -1.4, 0.7], "r²SCAN+rVV10": [-5.7, -2.5, -0.3], "optB88-vdW": [-3.7, -0.9, 1.1], "RPBE": [-6.9, -3.5, -1.1], "range": [3.2, 2.6, 2.2], "range_without_RPBE": [2.0, 1.6, 1.4]}}}, "in_rev-vdW-DF2": {"apart": {"cyclo[C(CH(CH3)2)CHCHC(CH3)(O)CHCH]*": "C to 1 Ru (×5); O to 2 Ru", "cymene*": "C to 1 Ru (×6); H to 1 Ru", "O*": "O to 2 Ru"}, "along_the_path": {"before": {"eV_against_the_top_on_the_structures_mesh": -0.04, "parting_C16–O21_Å": 1.54, "bonded": "C to 1 Ru (×4); O to 3 Ru"}, "top": {"eV_against_the_top_on_the_structures_mesh": 0.0, "parting_C16–O21_Å": 1.76, "bonded": "C to 1 Ru (×4); O to 3 Ru"}, "after": {"eV_against_the_top_on_the_structures_mesh": -0.7, "parting_C16–O21_Å": 2.8, "bonded": "C to 1 Ru (×4); O to 3 Ru"}}, "at_the_top": {"bonds_to_the_slab_Å": {"C12–Ru(s)": [2.16], "C14–Ru(s)": [2.16], "O21–Ru(s)": [2.02, 2.1, 2.12], "C22–Ru(s)": [2.2], "C24–Ru(s)": [2.19]}, "own_bonds_Å": {"C1–C5": 1.54, "C5–C7": 1.53, "C5–C11": 1.52, "C11–C12": 1.45, "C12–C14": 1.45, "C14–C16": 1.48, "C16–C17": 1.51, "C16–O21": 1.76, "C16–C22": 1.48, "C11–C24": 1.42, "C22–C24": 1.44}, "bader_charge_e": -0.88, "bader_charges_e": {"C1": 0.03, "C5": 0.06, "C7": 0.01, "C11": -0.05, "C12": -0.12, "C14": -0.12, "C16": 0.2, "C17": 0.03, "O21": -0.87, "C22": -0.12, "C24": -0.12}, "work_function_eV": {"clean": 4.87, "with_it": 4.21}, "d_band_centre_of_the_bonded_atoms_when_clean_eV": -1.45, "largest_move_of_a_slab_atom_Å": 0.1, "wavenumbers_cm-1": "289i 7i 45 88 118 141 184 202 219 234 248 283 302 318 358 375 407 421 432 476 483 517 553 582 631 678 754 759 794 840 864 872 897 929 942 967 993 1027 1048 1095 1102 1121 1126 1175 1243 1260 1270 1303 1323 1345 1347 1365 1380 1399 1413 1420 1421 1426 1446 1449 1456 2778 2879 2923 2936 2955 2986 2990 3003 3004 3022 3039 3049 3068 3081", "structure_Å": "C1 0.00 0.00 3.75; H2 0.27 -1.06 3.70; H3 0.92 0.57 3.95; H4 -0.68 0.14 4.60; C5 -0.65 0.51 2.45; H6 0.09 0.32 1.63; C7 -0.87 2.02 2.54; H8 -1.36 2.42 1.63; H9 -1.48 2.29 3.41; H10 0.10 2.53 2.63; C11 -1.90 -0.29 2.11; C12 -1.79 -1.72 1.99; H13 -0.90 -2.20 2.40; C14 -2.95 -2.54 1.72; H15 -2.92 -3.59 2.04; C16 -4.30 -1.94 1.67; C17 -5.35 -2.61 2.50; H18 -5.38 -3.70 2.31; H19 -5.12 -2.45 3.57; H20 -6.35 -2.20 2.29; O21 -4.93 -2.32 0.07; C22 -4.32 -0.46 1.67; H23 -5.31 -0.01 1.80; C24 -3.18 0.30 2.10; H25 -3.32 1.32 2.47; Ru(s) -1.89 -2.20 -0.12; Ru(s) -5.21 -0.88 -1.46; Ru(s) -3.90 -3.31 -1.47; Ru(s) -6.59 -3.19 -0.69; Ru(s) -3.19 0.23 -0.09"}}, "notes": ["Whatever has over nine atoms other than H is in a wider cell than the rest. Each energy is taken against its own cell's clean slab."], "run_times": ["a search for a fragment's poses with the learned potential PET-MAD (125 atoms): 856 s on 16 vCPUs (AMD EPYC).", "a search for a step's saddles with the learned potential PET-MAD (125 atoms): 1,632 s on 16 vCPUs (AMD EPYC).", "rev-vdW-DF2 search for a saddle and its ends in our DFT code, with the learned potential PET-MAD choosing the steps, 2 runs (125 atoms): 644 to 3,016 s each on 16 vCPUs (AMD EPYC, Intel Xeon).", "rev-vdW-DF2 relaxation of a slab in our DFT code (100 atoms): 60 s on 16 vCPUs (AMD EPYC).", "rev-vdW-DF2 single point on a slab in our DFT code, with a search for lower electronic states, 3 runs (100 to 125 atoms): 44 to 732 s each on 16 vCPUs (AMD EPYC, Intel Xeon).", "r²SCAN+rVV10 single point on a slab in our DFT code, with a search for lower electronic states, 2 runs (100 to 125 atoms): 226 to 556 s each on 16 vCPUs (AMD EPYC, Intel Xeon).", "optB88-vdW single point on a slab in our DFT code, with a search for lower electronic states, 2 runs (100 to 125 atoms): 54 to 109 s each on 16 vCPUs (AMD EPYC).", "RPBE single point on a slab in our DFT code, with a search for lower electronic states, 2 runs (100 to 125 atoms): 59 to 132 s each on 16 vCPUs (Intel Xeon).", "searches for saddles and their ends with a learned potential, and not DFT (125 atoms): 15 s on one shared H100.", "rev-vdW-DF2 force constants of an adsorbate by finite differences in our DFT code, 5 runs (125 atoms): 1,103 to 3,182 s each on 16 vCPUs (AMD EPYC, Intel Xeon)."]}